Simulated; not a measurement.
{"formula": "La2Ni3As", "space_group": "Fmmm", "property": "electric field gradients and quadrupole couplings", "method": {"name": "r²SCAN", "program": "our DFT code", "known_error": "In our tests on 74 crystals, 83 quadrupole couplings of various elements lay typically 10% from the measured ones, and within 25% four times in five, though small ones can be far off."}, "notes": ["The gradients are for atoms at rest. Vzz is the tensor's principal value of largest size. A coupling is the size of eQVzz/h, for the isotope's tabulated quadrupole moment Q (Stone, IAEA, INDC(NDS)-0833, 2021). A site's number counts its element's sites in the structure's order."], "caution": "Some of these results are doubtful; see the notes after them.", "structure": {"cell": {"a": 8.198, "b": 8.239, "c": 14.211}, "sites": [["La", "8f", 0.25, 0.25, 0.25], ["La", "8g", 0.2398, 0, 0], ["Ni", "8i", 0, 0, 0.1659], ["Ni", "16m", 0, 0.2508, 0.4172], ["As", "8i", 0, 0, 0.3335]], "relaxed_in": "r²SCAN", "starting_structure": "a guess, made by putting other elements into a known structure and scaling its cell"}, "values": {"sites": {"La1": {"Vzz_1e21_V_per_m2": -7.43, "asymmetry": 0.8, "isotope": "139La", "quadrupole_coupling_size_MHz": 37.0, "highest_NQR_line_MHz": 7.39}, "La2": {"Vzz_1e21_V_per_m2": -10.5, "asymmetry": 0.54, "isotope": "139La", "quadrupole_coupling_size_MHz": 52.4, "highest_NQR_line_MHz": 10.9}, "Ni1": {"Vzz_1e21_V_per_m2": -3.45, "asymmetry": 0.78, "isotope": "61Ni", "quadrupole_coupling_size_MHz": 13.5, "highest_NQR_line_MHz": 7.41}, "Ni2": {"Vzz_1e21_V_per_m2": -3.06, "asymmetry": 0.75, "isotope": "61Ni", "quadrupole_coupling_size_MHz": 12.0, "highest_NQR_line_MHz": 6.54}, "As": {"Vzz_1e21_V_per_m2": -5.78, "asymmetry": 0.02, "Vzz_axis": "along a", "isotope": "75As", "quadrupole_coupling_size_MHz": 43.5, "highest_NQR_line_MHz": 21.7}}}, "ground_state": {"method": "r²SCAN", "program": "our DFT code", "energy_above_hull_meV_per_atom": 145, "magnetic_order": "none"}, "notes_on_the_results": {"notes": ["By Löwdin's projections, As's p orbital along the axis of Vzz holds 1.35 electrons, and the two across it 1.28 each on average. These counts move charge from anions to cations, so they compare only between sites with like neighbours, and to about 0.03 electron. In our tests an imbalance of under 0.2 electron followed the gradient poorly.", "The gradient at Ni1 and Ni2 is less sure than the known error says. In our repeats of gradients over 0.3 × 10²¹ V/m² that passed our other checks, our DFT code's and VASP's sizes differed by over a quarter at 17 of 48 sites of Ni and 12 of 44 of Ir, against 4% of all others.", "At La1, La2, Ni1 and Ni2, a coarser mesh of k-points may change the gradient by up to a quarter, or by 0.04 × 10²¹ V/m² where it is small.", "Where the asymmetry is near 1, Vzz's sign and axis say little."]}, "run_times": {"this_property": ["Our DFT code, r²SCAN single point with electric field gradients, 2 runs (12 atoms): 25 s (400 k-points) and 34 s (864 k-points) on 16 vCPUs (Intel Xeon).", "Our DFT code, r²SCAN single point (12 atoms, 400 k-points): 21 s on 16 vCPUs (Intel Xeon).", "Together these used 21 vCPU-minutes."]}}